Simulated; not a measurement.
{"step": "TiBr4* + SiCl3* → TiBr3* + SiBrCl3*", "face": "C54-TiSi₂(111)", "about": "Part of a network of reactions for the thermal atomic layer deposition of TiSi2 on itself. The slab was cut from the crystal at rev-vdW-DF2's lattice (a = 4.805, b = 8.267, c = 8.541 Å), and is 6.9 Å thick, with its lowest 42% of atoms held and Si outermost. In rev-vdW-DF2 it had the lowest surface energy of 26 endings of 9 low-index faces that aren't polar, each in its smallest cell, at chemical potentials midway between those of the film's equilibria with its two neighbouring solids. In rev-vdW-DF2's tests of this slab with Cl, CO and an adatom, a finer k-mesh than the energies' moved an energy of adsorption by up to 0.01 eV (1.1%), a wider cell (where the site was the same) by 0.006 eV (0.5%), and more held layers by 0.04 eV (3.5%), where the percentages are of those energies' mean size. The film is taken to be this form of the crystal, though it may grow in another, or be amorphous.", "method": "Plane-wave PAW DFT in our DFT code. rev-vdW-DF2 made the structures and vibrations, from starts that learned potentials proposed, and r²SCAN+rVV10, optB88-vdW and RPBE are single points on those structures. optB88-vdW is close kin to rev-vdW-DF2, so their agreement shows little, and RPBE has no dispersion, so it binds large fragments too weakly. A star marks what is adsorbed. Each fragment is alone in its cell on a clean face, where a film that grows is crowded and rough. Energies are electronic, with no zero-point energy unless they say so. The slab is Ti24Si48, with its lowest 30 atoms held, in a cell of 1.36 nm² by 25 Å, with a dipole correction. Its k-mesh is 2×2 shifted for structures and 3×3 for energies, which are extrapolated from a Gaussian smearing of 0.2 eV. Each energy had a search for lower electronic states. rev-vdW-DF2's also tested for a magnet, and the other methods have spin only where it found one. Wavenumbers are with the slab held still, so by the reduced mass the stretch of a bond to one of its atoms is too low, by up to about half where that atom is much the lighter. Reactants and products are each at their lowest found, and apart, from runs that aren't among those timed here. For a metal complex that any cycle doses, a whole silane, H2, O2, O3 and N2O, that is only among the forms in which it lands from the gas. Atoms count as bonded within 1.22 times the sum of their covalent radii plus 0.1 Å, and hollows of different stacking aren't told apart.", "search": "The learned potential PET-MAD began 36 scans and 80 guesses with the bonds half made, and refined the lowest, which it also tried at 24 other places. Another learned potential climbed from 32 copies of the lowest tops. DFT tried 2 of the lowest paths, and a lower one may exist. Moves between sites and conformers are taken to be faster than the step. One calculator jumped between all these structures, which is the likely cause of any warning on its trajectory's energy.", "known_errors": ["Against 15 barriers of small molecules on Ru, Rh, Ir and NiAl, derived from measurements (three are those of functionals that match molecular beams, one of them RPBE), the mean absolute error was 0.41 eV (46% of the mean size) in rev-vdW-DF2, 0.50 (55%) in r²SCAN+rVV10, 0.35 (39%) in optB88-vdW and 0.16 (18%) in RPBE. On average rev-vdW-DF2 put the 7 from the gas 0.56 eV (77%) too low, the 5 splittings on the surface 0.29 eV (31%) too low and the 3 recombinations 0.28 eV (22%) too high. In rev-vdW-DF2, 29 differences between them of over 0.2 eV (0.87 on average) were 58% off, and 86% had the right sign. So rev-vdW-DF2 missed our pass mark (0.2 eV and 25%, with differences under 50% off and 85% right in sign). RPBE met it. Trends between faces are barely tested. No measured case had a halogen, a precursor or a large ligand, or was on Mo or a silicide.", "In all 26 whole reactions that were checked against tabulated enthalpies (of metal halides, carbonyls and RuO₄), all four methods put the way from the gaseous precursor to the film too far uphill, by a mean 1.6 to 1.9 eV a molecule (47% to 57% of the mean size). Their spread doesn't show this error, and how it's shared among the steps is unknown.", "A random 162 steps were searched again on PET-MAD alone, about three times as hard and from another seed. In rev-vdW-DF2 its top was over 0.1 eV lower (about 14% of a typical barrier) in 24, and that much higher in 11. Only 10 of the lower ones were converged saddles that lead to the products, and those were at most 0.5 eV lower.", "As a test of the program alone, VASP made r²SCAN+rVV10 single points on the same structures for 1099 steps of smaller fragments without spin. Its barriers differed from our DFT code's by a mean 0.004 eV (0.6% of their mean size), and by at most 0.03."], "outcome": "The top is a saddle that was converged on DFT's forces, with a negative curvature along its mode. DFT relaxations from its two sides gave the structures before and after it. Those could stop at 0.05 eV/Å, so either may be a shelf and no true minimum.", "top_above_the_reactants_eV": {"rev-vdW-DF2": 1.59, "r²SCAN+rVV10": 1.79, "optB88-vdW": 1.53, "RPBE": 1.78, "range": "0.26 eV, 16% of their mean size (0.26 eV without RPBE)"}, "reaction_energy_eV": {"rev-vdW-DF2": 0.68, "r²SCAN+rVV10": 0.61, "optB88-vdW": 0.68, "RPBE": 0.19, "range": "0.49 eV, 91% of their mean size (0.07 eV without RPBE)", "signs": "agree"}, "rates": {"about": "By transition-state theory, at kT/h over the highest in free energy of the top and the two sides, with no tunnelling, diffusion or count of equivalent paths. Where two fragments meet, a constant is per site, and is to be multiplied by both coverages. The adsorbate's atoms vibrate harmonically on a rigid slab, with imaginary modes and those under 50 cm⁻¹ raised to that, which understates the entropy of what is loosely bound.", "°C": [200, 300, 400], "forward": {"rev-vdW-DF2_zero_point_change_to_the_top_eV": -0.01, "rev-vdW-DF2_prefactor_over_the_top_at_300_°C_per_s": "1.8e+12", "log10_rate_constant_per_s": {"rev-vdW-DF2": [-4.5, -1.6, 0.5], "r²SCAN+rVV10": [-6.7, -3.4, -1.0], "optB88-vdW": [-3.9, -1.1, 0.9], "RPBE": [-6.6, -3.3, -0.9], "range": [2.8, 2.3, 1.9], "range_without_RPBE": [2.8, 2.3, 1.9]}}, "backward": {"rev-vdW-DF2_zero_point_change_to_the_top_eV": -0.03, "rev-vdW-DF2_prefactor_over_the_top_at_300_°C_per_s": "6.0e+11", "log10_rate_constant_per_s": {"rev-vdW-DF2": [2.4, 4.1, 5.3], "r²SCAN+rVV10": [-0.6, 1.6, 3.2], "optB88-vdW": [3.1, 4.6, 5.7], "RPBE": [-4.9, -2.0, 0.1], "range": [8.0, 6.6, 5.6], "range_without_RPBE": [3.7, 3.0, 2.5]}}}, "in_rev-vdW-DF2": {"apart": {"TiBr4*": "Ti to 2 Si and 1 Ti; Br to 1 Ti (×2)", "SiCl3*": "Si to 1 Si and 1 Ti", "TiBr3*": "Ti to 4 Si and 2 Ti; Br to 1 Ti (×2)", "SiBrCl3*": "no bond to the slab"}, "along_the_path": {"before": {"eV_against_the_top_on_the_structures_mesh": -1.05, "parting_Ti1–Br5_Å": 2.65, "forming_Br5–Si7_Å": 3.54, "bonded": "Ti to 2 Si; Br to 1 Si; Br to 1 Ti (×2); Si to 1 Si; Cl to 1 Ti"}, "top": {"eV_against_the_top_on_the_structures_mesh": 0.0, "parting_Ti1–Br5_Å": 2.6, "forming_Br5–Si7_Å": 3.1, "bonded": "Ti to 2 Si; Br to 1 Si; Br to 1 Si and 1 Ti; Br to 1 Ti; Cl to 1 Si; Si to 1 Si"}, "after": {"eV_against_the_top_on_the_structures_mesh": -1.15, "parting_Ti1–Br5_Å": 5.54, "forming_Br5–Si7_Å": 2.24, "bonded": "Ti to 2 Si; Br to 1 Ti; Cl to 1 Si and 1 Ti; Si to 1 Si"}}, "at_the_top": {"bonds_to_the_slab_Å": {"Ti1–Si(s)": [2.61, 2.67], "Br2–Si(s)": [2.49], "Br4–Ti(s)": [2.68], "Br4–Si(s)": [2.86], "Br5–Ti(s)": [3.0], "Cl6–Si(s)": [2.34], "Si7–Si(s)": [2.4]}, "own_bonds_Å": {"Ti1–Br2": 2.67, "Ti1–Br3": 2.39, "Ti1–Br4": 2.62, "Ti1–Br5": 2.6, "Cl6–Si7": 2.6, "Si7–Cl8": 2.1, "Si7–Cl9": 2.08}, "bader_charge_e": -1.14, "bader_charges_e": {"Ti1": 1.49, "Br2": -0.54, "Br3": -0.47, "Br4": -0.51, "Br5": -0.53, "Cl6": -0.63, "Si7": 1.47, "Cl8": -0.71, "Cl9": -0.7}, "work_function_eV": {"clean": 4.68, "with_it": 5.21}, "d_band_centre_of_the_bonded_atoms_when_clean_eV": 1.13, "largest_move_of_a_slab_atom_Å": 0.36, "wavenumbers_cm-1": "97i 32 36 46 49 54 61 68 77 81 91 99 100 115 123 126 130 144 144 171 212 221 244 248 292 462 503", "structure_Å": "Ti1 0.00 0.00 1.48; Br2 -0.43 2.43 2.48; Br3 0.04 -1.80 3.05; Br4 -2.60 0.02 1.80; Br5 2.45 0.74 1.97; Cl6 5.52 1.57 2.22; Si7 5.01 -0.98 2.10; Cl8 3.61 -2.38 2.80; Cl9 6.55 -1.32 3.45; Si(s) -0.63 -1.14 -0.78; Si(s) 1.70 -1.41 -0.02; Si(s) -1.19 2.62 0.12; Ti(s) -2.48 0.53 -0.83; Si(s) -4.30 -1.16 -0.18; Ti(s) 3.24 0.50 -0.91; Si(s) 4.76 2.44 0.19; Si(s) 5.20 -1.06 -0.30"}}, "notes": ["SiBrCl3* is taken as it lands from the gas, with no full bond from its Si to the slab. A form with one may be much lower, and may be the one in which it lands on another face.", "Past the top further bonds part, to give TiBr3* + SiBrCl2* + Cl*, so the path doesn't end at the equation's products, and any backward rate follows only from detailed balance."], "run_times": ["a search for a fragment's poses with the learned potential PET-MAD (77 atoms): 675 s on 16 vCPUs (AMD EPYC).", "a search for a step's saddles with the learned potential PET-MAD (81 atoms): 3,267 s on 16 vCPUs (AMD EPYC).", "rev-vdW-DF2 search for a saddle and its ends in our DFT code, with the learned potential PET-MAD choosing the steps, 2 runs (81 atoms): 556 to 1,006 s each on 16 vCPUs (AMD EPYC).", "rev-vdW-DF2 relaxation of a slab in our DFT code (72 atoms): 25 s on 16 vCPUs (AMD EPYC).", "rev-vdW-DF2 single point on a slab in our DFT code, with a search for lower electronic states, 3 runs (72 to 81 atoms): 14 to 272 s each on 16 vCPUs (AMD EPYC).", "r²SCAN+rVV10 single point on a slab in our DFT code, with a search for lower electronic states, 2 runs (72 to 81 atoms): 85 to 119 s each on 16 vCPUs (AMD EPYC).", "optB88-vdW single point on a slab in our DFT code, with a search for lower electronic states, 2 runs (72 to 81 atoms): 27 to 51 s each on 16 vCPUs (AMD EPYC).", "RPBE single point on a slab in our DFT code, with a search for lower electronic states, 2 runs (72 to 81 atoms): 19 to 37 s each on 16 vCPUs (AMD EPYC).", "searches for saddles and their ends with a learned potential, and not DFT (81 atoms): 24 s on one shared H100.", "rev-vdW-DF2 force constants of an adsorbate by finite differences in our DFT code, 2 runs (81 atoms): 383 to 444 s each on 16 vCPUs (AMD EPYC)."]}